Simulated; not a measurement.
{"formula": "NaScSiS4", "space_group": "P2_1/m", "property": "relaxed structure and formation energy", "method": {"name": "r²SCAN", "program": "dft", "known_error": "On compounds other than oxides and halides in our tests, it missed measured formation enthalpies by 0.06 eV per atom and volumes by 1.6% on average. Its competing phases and elements may have used any of our builds. Put on one zero, their energies agreed within 0.13 meV per atom in nine of ten, but about one magnetic run in fifty ended in another state."}, "notes": ["A learned potential took the relaxation's first steps, and DFT finished it. No distortion of lower symmetry was looked for, except any that an order of spins or orbitals brings, so the crystal may be unstable against one.", "The hull is built from a list of measured and predicted phases of these elements, in the same method. Most of those were relaxed by a learned potential and then loosely by DFT, which in a few left the potential's cell as it was.", "In our tests the cohesive energies of 22 transition metals missed by 0.4 eV per atom on average, and a compound carries its elements' errors in proportion.", "A label such as S1 counts that element's sites, in the structure's order.", "Our list of phases has no other structure of this formula, so none was compared.", "The gap in r²SCAN is typically 20 to 30% too narrow, by our tests."], "values": {"formation_energy_eV_per_atom": -1.426, "energy_above_hull_meV_per_atom": 53, "cohesive_energy_eV_per_atom": 4.51, "band_gap_eV": 2.21, "gap_is_direct": false, "least_direct_gap_eV": 2.27, "density_g_per_cm3": 2.48, "volume_Å3_per_atom": 21.47, "magnetic_order": "none", "dimensions_of_bonding": 3, "is_polar": false, "nearest_neighbours_Å": {"Si–S": 2.08, "Sc–S": 2.57, "Na–S": 2.84}, "neighbours": {"Na": "8 S (6 at 2.84 to 3.09 and 2 at 3.54 Å) [1 more S at 4.12 Å]", "Sc": "8 S (6 at 2.57 to 2.70 and 2 at 3.57 Å) and 2 Si at 3.17 and 3.26 Å [1 more S at 3.97 Å]", "Si": "4 S (1 at 2.08, 1 at 2.09 and 2 at 2.14 Å) [SiS₄ tetrahedron, angles 98 to 114°]", "S1": "1 Si at 2.08 Å, 1 Sc at 2.58 Å and 3 Na (1 at 2.84 and 2 at 3.54 Å)", "S2": "1 Si at 2.09 Å, 3 Sc (1 at 2.57 and 2 at 3.57 Å) and 1 Na at 2.84 Å", "S3": "1 Si at 2.14 Å, 2 Sc at 2.70 Å and 2 Na at 3.03 and 3.09 Å"}, "shortest_distances_of_other_pairs_Å": {"Na–Si": 3.57, "Na–Sc": 3.86}, "lowest_mixture_of_other_formulas": [{"formula": "NaScS2", "space_group": "R-3m", "share_of_atoms": 0.571, "formation_energy_eV_per_atom": -2.018, "structure_is_from": "the Materials Project"}, {"formula": "SiS2", "space_group": "Ibam", "share_of_atoms": 0.429, "formation_energy_eV_per_atom": -0.759, "structure_is_from": "the Materials Project"}], "energy_above_that_mixture_meV_per_atom": 53}, "structure": {"cell": {"a": 6.165, "b": 6.577, "c": 7.724, "beta": 106.34}, "sites": [["Na", "2e", 0.2388, 0.25, 0.0571], ["Sc", "2e", 0.2186, 0.25, 0.5515], ["Si", "2e", 0.7541, 0.25, 0.6738], ["S", "2e", 0.5472, 0.25, 0.8452], ["S", "2e", 0.5471, 0.25, 0.4077], ["S", "4f", 0.0098, 0.504, 0.2818]], "relaxed_in": "r²SCAN", "before_relaxation": {"source": "a calculated one from the Alexandria database", "space_group": "P2_1/m", "cell": {"a": 6.19, "b": 6.601, "c": 7.824, "beta": 106.2}, "sites": [["Na", "2e", 0.2401, 0.25, 0.0573], ["Sc", "2e", 0.2178, 0.25, 0.5505], ["Si", "2e", 0.7528, 0.25, 0.6714], ["S", "2e", 0.5449, 0.25, 0.8414], ["S", "2e", 0.546, 0.25, 0.4077], ["S", "4f", 0.0101, 0.5039, 0.2838]]}}, "notes_on_the_results": {"notes": ["Through its 8 S, Na shares faces with 2 Sc, edges with 4 Na, 2 Sc and 3 Si, and corners with 2 Na, 4 Sc and 2 Si. Through its 8 S, Sc shares faces with 2 Na, edges with 2 Na, 4 Sc and 4 Si, and corners with 4 Na and 2 Sc. Through its 4 S, Si shares edges with 3 Na and 4 Sc, and corners with 2 Na.", "The formation energy is relative to bcc Na, hcp Sc (ferromagnetic in r²SCAN, unlike the real metal; the moments lower that metal by about 40 meV per Sc atom), diamond Si and orthorhombic S₈.", "No moments survive from a start with parallel spins.", "The band gap is indirect, from Γ to the zone-boundary point k = (0.5, 0, 0). The least direct gap lies at a point near k = (0.45, 0, −0.3). Here k is in the reciprocal axes of the conventional cell."]}, "run_times": {"relaxation_and_ground_state": ["The learned potential PET-MAD, first guess at the structure, which DFT may not use (14 atoms): 12 s on 4 vCPUs (AMD EPYC).", "r²SCAN single point, 2 runs (14 atoms): 16 s (30 k-points, spin-polarised) and 27 s (120 k-points) on 4 vCPUs (Intel Xeon).", "r²SCAN relaxation (14 atoms, 30 k-points, 5 steps): 29 s on 4 vCPUs (Intel Xeon).", "r²SCAN single point with band energies (14 atoms, 30 k-points, bands at 100 k-points): 11 s on 16 vCPUs (Intel Xeon).", "r²SCAN single point with band energies, 5 runs (14 atoms, 30 k-points): from 9 s (bands at 10 k-points) to 26 s (bands at 44 k-points) on 4 vCPUs (Intel Xeon), summing to 73 s.", "Together these used 13 vCPU-minutes."]}}